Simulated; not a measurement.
{"formula": "VNi12Cu3", "space_group": "P4/mmm", "property": "orbital make-up of the electronic states", "method": {"name": "r²SCAN, with Löwdin's projections of the states", "program": "our DFT code", "known_error": "In our tests on 61 crystals, our DFT code and VASP agreed within 0.05 eV on a centre and 1 point on a share nine times in ten, but another choice of orbitals often changes a share by 10 to 60% of itself, and typically moves a centre by 0.1 eV, or by 0.3 for an early metal's d and 0.7 for a metal's p."}, "notes": ["Our DFT code projects the states on free atoms' orbitals, made orthogonal by Löwdin's method, and our own script averages over energy, so counts and shares are approximate.", "A shell's centre is the mean energy of the middle 80% of its filled states, over all its element's atoms, and its marks are the means around their 10% and 90% points. Its count includes its share of the bonds, so a formally empty shell has one too.", "Energies are from the Fermi level, and states are counted down to −12 eV, or −17 for V 3d. A shell may have gaps between its marks, so its centre is a mean and needn't be a level. Weight in a distant band can pull a mark far out, and the centre too.", "Densities of states are of both spins, and are converged to about 5%, except beside narrow peaks and in dips. Those at the Fermi level are averaged over about 0.1 eV, so beside a steep edge they take in its tail.", "The rest of the states lies in shells that aren't named, such as most elements' outer s, or in no orbital, as between the atoms. Most metals' empty p shells aren't projected on, so their neighbours' counts and shares take in part of that weight.", "The remaining notes are on the crystal's structure and ground state.", "r²SCAN can give a metal moments that are too large, or that the real one lacks, and can choose the wrong order."], "caution": "The crystal's structure or ground state is in some doubt; see the notes after the results.", "structure": {"cell": {"a": 3.503, "c": 13.991}, "sites": [["V", "1a", 0, 0, 0], ["Ni", "1c", 0.5, 0.5, 0], ["Ni", "1d", 0.5, 0.5, 0.5], ["Ni", "2h", 0.5, 0.5, 0.2501], ["Ni", "4i", 0, 0.5, 0.1238], ["Ni", "4i", 0, 0.5, 0.3751], ["Cu", "1b", 0, 0, 0.5], ["Cu", "2g", 0, 0, 0.251]], "relaxed_in": "r²SCAN", "starting_structure": "a calculated one from the Alexandria database"}, "values": {"filled_shells": {"V 3d": {"electrons_per_atom": 3.9, "centre_eV": -2.79, "lower_mark_eV": -4.8, "upper_mark_eV": -0.7}, "Ni 3d": {"electrons_per_atom": 8.8, "centre_eV": -2.05, "lower_mark_eV": -4.1, "upper_mark_eV": -0.6}, "Cu 3d": {"electrons_per_atom": 9.7, "centre_eV": -3.0, "lower_mark_eV": -4.4, "upper_mark_eV": -1.1}}, "states_at_the_fermi_level_per_eV_per_atom": 0.85, "mean_states_per_eV_per_atom_in_ranges_from_the_fermi_level": {"−1.5 to 0 eV": 1.97, "−0.3 to 0 eV": 1.16, "0 to 0.3 eV": 0.73, "0 to 1.5 eV": 0.69}, "shares_at_the_fermi_level_percent": {"Ni 3d": 74, "V 3d": 7, "Cu 3d": 6, "the rest": 13}, "states_at_the_fermi_level_per_eV_per_atom_of_its_element": {"V 3d": 0.92, "Ni 3d": 0.84, "Cu 3d": 0.29}}, "ground_state": {"method": "r²SCAN", "program": "our DFT code", "energy_above_hull_meV_per_atom": 37, "magnetic_order": "ferromagnetic", "kind_of_order_is_decided_in_this_method": false}, "notes_on_the_results": {"notes": ["Within 1.5 eV of the Fermi level the density of states, per eV and atom and averaged over about 0.1 eV, is highest (2.76) at −0.90 eV. Within 1.5 eV of the Fermi level it is lowest (0.40) at the upper end of that range.", "The remaining notes are on the crystal's structure and ground state.", "The magnetic order is undecided, since the lowest states are too close to rank with confidence."]}, "run_times": {"this_property": ["Our DFT code, r²SCAN single point with density of states (16 atoms, 300 k-points, 1,805-point k-mesh for the density of states, spin-polarised): 2.3 min on 16 vCPUs (Intel Xeon)."]}}